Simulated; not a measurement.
{"formula": "Ag2InAlSe4", "space_group": "I-4", "property": "lattice thermal conductivity", "of": {"temperature_K": 600}, "method": {"name": "the phonons' Boltzmann equation with three-phonon, four-phonon and isotope scattering, and wave-like tunnelling between branches, on forces from r²SCAN+rVV10", "program": "The DFT code, phono3py 4.13 and FourPhonon 1.3, with our own scripts for the force constants", "known_error": "In our tests near 300 K, some in PBEsol, crystals that were too anharmonic for this method or had imaginary modes came out at 0.3 to 4 times the measured value."}, "notes": ["In and Al are ordered here on sites with like surroundings, over which a real sample may mix them at random. The conductivity is the ordered model's. Scattering by disorder is left out, so the disordered alloy's may be several times lower, above all where it mixes unlike masses.", "An element's sites are numbered in the order in which the structure lists them.", "Wavevectors q are in the reciprocal axes of the conventional cell.", "The remaining notes are on the crystal's structure and ground state.", "r²SCAN+rVV10 puts Cu's and Ag's filled d levels too high, so such a compound's gap is typically 0.6 to 1.1 eV too narrow, and can close."], "caution": "Some of these results are doubtful; see the notes after them.", "values": {"conductivity_W_per_m_K": null}, "structure": {"cell": {"a": 6.051, "c": 11.316}, "sites": [["Ag", "2a", 0, 0, 0], ["Ag", "2c", 0, 0.5, 0.25], ["In", "2b", 0, 0, 0.5], ["Al", "2d", 0, 0.5, 0.75], ["Se", "8g", 0.2292, 0.2652, 0.632]], "relaxed_in": "r²SCAN+rVV10", "starting_structure": "a calculated one from the Materials Project"}, "ground_state": {"method": "r²SCAN+rVV10", "program": "dft", "energy_above_hull_meV_per_atom": 1, "magnetic_order": "none"}, "notes_on_the_results": {"notes": ["The conductivity isn't settled, since in displacements as large as thermal motion's at 600 K the cubic forces are 31.4% of the harmonic ones, and we trust force constants of the lattice at rest only up to 30%. The fitted force constants give no imaginary phonon.", "Its phonons' widths are on average 15.4% of their frequencies, counting none as over 100%, where we trust this perturbation theory only up to 8%. Without four-phonon scattering, whose calculated rates are unsure once they are so high, the mean width would be 8.7%. The solution itself came to 0.34 W/(m K), as a mean over directions. That and the figures below may be far off, and count as no values. In our tests, crystals that were too anharmonic mostly came out at 0.4 to 0.9 times their measured conductivities, but CuI at 4 times. The force constants were fitted to the forces in 178 randomly displaced supercells, with Born charges found by perturbation theory with r²SCAN.", "By direction, the solution came to 0.35 W/(m K) in the plane of a and b, and 0.31 along c.", "The heat capacity is 1.58 MJ/(m³ K). In displacements as large as classical thermal motion's, the cubic forces are 31% of the harmonic ones. The strongest bonds set that figure, which says little of a loosely held atom. Over all the modes, most of which carry little heat, the phonons' widths are on average 15.4% of their frequencies, and would be 8.7% without four-phonon scattering. Four-phonon collisions make 50% of the scattering of those that carry the heat.", "Half of the heat is carried by phonons below 35 cm⁻¹, and nine tenths below 92, in a spectrum that reaches 368 and whose widest gap runs from 228 to 337. Half is carried by free paths of over 1.3 nm, in modes that hold 1.8% of the heat capacity. Half is carried by phonons that are faster than 1.2 km/s, and half by those that live longer than 1.2 ps. These medians follow whichever modes still carry the heat, so more scattering can raise them.", "By frequency, in steps of 20 cm⁻¹ from zero, the shares of the heat are 25, 36, 14, 9, 9, 0, 2, 1 and 1%, with 5% above 180. By branch, counted from the lowest at each wavevector, the first 6 carry 20, 13, 8, 7, 22 and 5%, and the other 18 together 26%.", "These are the 8 modes with the largest shares of the heat on this mesh of 1,210 wavevectors, each with its number of equivalent wavevectors, its frequency, speed and lifetime, and their joint share: branch 5 at q = (1/11, 0, 1/5), ×8, 30 cm⁻¹, 3.0 km/s, 3.4 ps, 4.7%; branch 5 at q = (1/11, 1/11, 0), ×4, 27 cm⁻¹, 3.5 km/s, 4.8 ps, 4.2%; branch 1 at q = (1/11, 0, 1/5), ×8, 9 cm⁻¹, 1.2 km/s, 15 ps, 3.3%; branch 1 at q = (1/11, 0, 0), ×4, 8 cm⁻¹, 1.5 km/s, 16 ps, 3.0%; branch 5 at q = (1/11, 1/11, 1/5), ×8, 36 cm⁻¹, 3.0 km/s, 2.0 ps, 2.4%; branch 2 at q = (1/11, 0, 0), ×4, 8 cm⁻¹, 1.7 km/s, 8.7 ps, 2.0%; branch 1 at q = (1/11, 1/11, 1/5), ×8, 12 cm⁻¹, 1.3 km/s, 9.6 ps, 2.0%; branch 1 at q = (1/11, 1/11, 0), ×4, 9 cm⁻¹, 1.3 km/s, 17 ps, 2.0%. The modes nearest Γ also stand for the longer waves that the mesh misses, so their shares, and those of the lowest frequencies, depend on the mesh. The four-phonon rates are sampled at random, so the lifetime and share of a mode that is scattered mostly that way can be far off.", "It would be 67% higher without four-phonon scattering, the same with one isotope of each element, and 1% lower by relaxation times, which treat every collision as resisting the flow. Tunnelling between modes gives 58% of it, or 0.19 W/(m K), which is left out of the shares of the heat above. Our own correction for the longest sound waves, which phono3py's mesh samples poorly, gives 4% of the conductivity. In grains of 100 nm, whose walls scatter every phonon, it is 0.33 W/(m K), or 97% as much. Of the heat in those grains, tunnelling aside, half is carried below 36 cm⁻¹ and nine tenths below 94, and the lowest three branches carry 39%. With the bulk crystal's tunnelling, the conductivity within such a grain is 0.34 W/(m K) along a, 0.34 along b and 0.30 along c. Tunnelling isn't calculated again for the mean values without four-phonon scattering, with one isotope of each element and in grains, but is held at 0.19 W/(m K).", "By the fitted force constants, the lowest optical mode at Γ is 20 cm⁻¹, moving the atoms mostly perpendicular to c, with 64% of its kinetic energy on Ag (35% on Ag2 and 29% on Ag1) and 30% on Se; and the lowest mode of the waves that double the cell, at the zone-boundary point q = (0, 0, 1), is 21 cm⁻¹, moving the atoms mostly perpendicular to c, with 68% of its kinetic energy on Ag (37% on Ag2 and 31% on Ag1) and 32% on Se. Under 40 cm⁻¹ the fit can be off by tens of cm⁻¹, and can hide a weak instability.", "At 600 K its phonons are strongly damped. Heat then also shifts their frequencies, which is left out, and can change the value by a third or more.", "A separate calculation of its harmonic spectrum, by frozen waves, found no imaginary mode at its own wavevectors."]}, "run_times": {"this_property": ["Drawing of randomly displaced supercells: 1 s on 4 vCPUs (AMD EPYC).", "r²SCAN+rVV10 single point, 144 runs: from 8 s (32 atoms, 2×2×2 k-mesh) to 26 s (40 atoms, 9 k-points) on 16 vCPUs (AMD EPYC), summing to 35 min.", "r²SCAN+rVV10 single point, 38 runs (24 atoms): from 20 s (9 k-points) to 30 s (12 k-points) on 4 vCPUs (AMD EPYC), summing to 16 min.", "r²SCAN DFPT permittivity and Born charges with their ground state (8 atoms, 5×5×5 k-mesh, 8×8×8 k-mesh for the density and further k-points of its own for the field's response): 79 s on 16 vCPUs (AMD EPYC).", "phono3py and FourPhonon, phonon Boltzmann transport with three-phonon scattering and randomly sampled four-phonon processes, after a fit of force constants to given forces (8 atoms, 1,210 three-phonon q-points): 3.2 min on 16 vCPUs (AMD EPYC).", "Together these used 12 vCPU-hours."]}}